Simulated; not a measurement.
{"formula": "Ca4SbPO", "space_group": "I4mm", "property": "phonon spectrum", "method": {"name": "harmonic phonons by finite displacements in r²SCAN", "program": "The DFT code for the forces and phonopy 4.13 for the interpolation, with our own scripts for the force constants and sums", "known_error": "In our tests of r²SCAN on insulators without moments, the highest optical frequency at Γ, without any longitudinal shift, was typically 1.3% from the measured one (91 crystals) and the entropy at 298 K 1.2% (62), with nine in ten within about 6 and 4%, but one soft polar mode was 30% too low."}, "notes": ["The force constants are from frozen waves at 4 distinct wavevectors, on a superlattice that is at least 9 Å across.", "The LO–TO splitting is from Born charges and ε∞ found by perturbation theory with r²SCAN.", "The optical frequencies at Γ are without the shift of the longitudinal modes.", "On a superlattice under 10 Å across the displacements may be off by 5% or more, since it has few of the long waves on which they rest.", "The sums over the modes are given whether or not the crystal survives to each temperature, and leave out anharmonicity and thermal expansion.", "An instability between the calculated wavevectors could be missed, as could a weak one to a uniform strain.", "The Debye temperature is that of a Debye spectrum with the same mean frequency, and can lie far from the usual one, which rests on the sound waves.", "The dispersion's lines are in the reciprocal axes of the conventional cell, and run from Γ up to the wave that doubles the primitive cell. A point with * is interpolated, which is least sure for the lowest branches, and can make a real mode imaginary. At ζ = 0 the longitudinal modes have their shift for that direction. On a superlattice under 10 Å across, a low mode with * can be off by half or more, as one was in our test of HfVGe.", "Wavevectors q are in the reciprocal axes of the conventional cell.", "The values leave out spin–orbit coupling.", "The remaining notes are on the crystal's structure and ground state.", "The gap in r²SCAN is typically 20 to 30% too narrow, by our tests.", "With spin–orbit coupling a gap in r²SCAN is usually too narrow, so it needn't be nearer the real one than the gap without."], "values": {"has_imaginary_modes": false, "highest_frequency_cm-1": 462, "optical_frequencies_at_gamma_cm-1": [97, 97, 111, 111, 142, 143, 147, 147, 159, 173, 173, 244, 255, 255, 272, 339, 394, 394], "highest_longitudinal_frequency_at_gamma_cm-1": 436, "frequencies_at_zone_boundary_cm-1": {"q = (0, 0, 1)": [53, 53, 80, 80, 106, 108, 112, 112, 142, 147, 147, 173, 173, 173, 255, 255, 258, 284, 393, 394, 394], "q = (1/2, 1/2, 0)": [60, 65, 92, 96, 101, 109, 129, 139, 151, 176, 177, 198, 202, 205, 206, 237, 273, 307, 372, 443, 444], "q = (1/2, 0, 1/2)": [81, 87, 87, 94, 111, 128, 131, 142, 153, 161, 193, 194, 210, 217, 221, 232, 245, 306, 325, 396, 462]}, "dispersion_cm-1": {"(ζ, 0, 0)": {"ζ = 0": [0, 0, 0, 97, 102, 111, 124, 142, 143, 147, 148, 159, 173, 221, 244, 255, 269, 272, 339, 394, 436], "ζ = 1/4*": [58, 61, 85, 96, 98, 129, 130, 142, 144, 148, 166, 176, 178, 230, 242, 243, 258, 290, 326, 395, 450], "ζ = 1/2*": [80, 87, 91, 94, 106, 131, 133, 136, 153, 163, 193, 193, 210, 217, 219, 238, 242, 306, 325, 396, 462], "ζ = 3/4*": [71, 72, 73, 90, 109, 121, 127, 141, 144, 148, 159, 178, 193, 208, 242, 250, 258, 286, 344, 395, 440], "ζ = 1": [53, 53, 80, 80, 106, 108, 112, 112, 142, 147, 147, 173, 173, 173, 255, 255, 258, 284, 393, 394, 394]}, "(ζ, ζ, 0)": {"ζ = 0": [0, 0, 0, 97, 102, 111, 124, 142, 143, 147, 148, 159, 173, 221, 244, 255, 269, 272, 339, 394, 436], "ζ = 1/8*": [41, 44, 70, 96, 102, 113, 137, 137, 141, 147, 162, 167, 175, 222, 244, 251, 263, 283, 331, 398, 441], "ζ = 1/4*": [66, 72, 91, 97, 101, 123, 134, 138, 143, 170, 171, 182, 184, 226, 236, 246, 252, 305, 323, 413, 449], "ζ = 3/8*": [67, 68, 93, 99, 107, 111, 128, 141, 150, 174, 175, 192, 192, 219, 222, 239, 264, 307, 353, 434, 448], "ζ = 1/2": [60, 65, 92, 96, 101, 109, 129, 139, 151, 176, 177, 198, 202, 205, 206, 237, 273, 307, 372, 443, 444]}, "(0, 0, ζ)": {"ζ = 0": [0, 0, 0, 97, 97, 111, 111, 142, 147, 147, 154, 165, 173, 173, 255, 255, 257, 295, 389, 394, 394], "ζ = 1/4*": [18, 18, 29, 95, 95, 111, 111, 142, 147, 147, 152, 164, 173, 173, 255, 255, 258, 293, 390, 394, 394], "ζ = 1/2*": [34, 34, 58, 90, 90, 112, 112, 142, 144, 147, 147, 167, 173, 173, 255, 255, 258, 290, 391, 394, 394], "ζ = 3/4*": [47, 47, 84, 84, 84, 112, 112, 128, 142, 147, 147, 171, 173, 173, 255, 255, 258, 286, 392, 394, 394], "ζ = 1": [53, 53, 80, 80, 106, 108, 112, 112, 142, 147, 147, 173, 173, 173, 255, 255, 258, 284, 393, 394, 394]}}, "density_of_states": {"bin_width_cm-1": 25, "percent_of_modes": [0, 1, 6, 13, 8, 14, 10, 9, 7, 9, 4, 1, 5, 3, 1, 2, 2, 3, 2]}, "mean_frequency_cm-1": 196, "mean_frequency_by_element_cm-1": {"Ca": 178, "Sb": 103, "P": 194, "O": 361}, "debye_temperature_of_the_mean_frequency_K": 376, "widest_gap_cm-1": 8, "branch_groups": [{"branches": 18, "range_cm-1": [0, 314], "kinetic_energy_percent": {"Ca": 62, "Sb": 17, "P": 16}}, {"branches": 3, "range_cm-1": [322, 462], "kinetic_energy_percent": {"O": 72, "Ca": 27}}], "zero_point_energy_meV_per_atom": 36.4, "vibrational_free_energy_meV_per_atom": {"50 K": 36, "100 K": 33, "200 K": 16, "298 K": -12, "600 K": -137, "1000 K": -363}, "vibrational_entropy_J_per_K_mol_atoms": {"50 K": 2.8, "100 K": 9.9, "200 K": 22.3, "298 K": 31.0, "600 K": 47.6, "1000 K": 60.2}, "isochoric_heat_capacity_J_per_K_mol_atoms": {"50 K": 6.3, "100 K": 14.3, "200 K": 20.7, "298 K": 22.8, "600 K": 24.4, "1000 K": 24.7}, "isochoric_specific_heat_at_298_K_J_per_g_K": 0.485, "mean_on_site_force_constant_N_per_m": {"Ca": 90, "Sb": 84, "P": 75, "O": 132}, "rms_displacement_along_one_axis_at_298_K_Å": {"Ca": 0.108, "Sb": 0.087, "P": 0.096, "O": 0.088}, "rms_displacement_along_one_axis_at_0_K_Å": {"Ca": 0.054, "Sb": 0.038, "P": 0.056, "O": 0.058}, "rms_displacement_by_axis_at_298_K_Å": {"Ca": {"c": 0.105, "perpendicular to c": 0.109}, "Sb": {"c": 0.079, "perpendicular to c": 0.091}, "P": {"c": 0.086, "perpendicular to c": 0.101}, "O": {"c": 0.108, "perpendicular to c": 0.077}}}, "structure": {"cell": {"a": 4.565, "c": 16.026}, "sites": [["Ca", "2a", 0, 0, 0], ["Ca", "2a", 0, 0, 0.3506], ["Ca", "4b", 0, 0.5, 0.1572], ["Sb", "2a", 0, 0, 0.8033], ["P", "2a", 0, 0, 0.5309], ["O", "2a", 0, 0, 0.1444]], "relaxed_in": "r²SCAN", "starting_structure": "a calculated one from the Open Quantum Materials Database"}, "ground_state": {"method": "r²SCAN", "program": "dft", "energy_above_hull_meV_per_atom": 5, "magnetic_order": "none"}, "notes_on_the_results": {"notes": ["The zone's boundary is listed only where a wave doubles the cell. The softest mode there has 55% of its kinetic energy on Sb and 35% on Ca, and moves the atoms mostly perpendicular to c. Sb moves furthest."]}, "run_times": {"this_property": ["r²SCAN single point, 13 runs (7 atoms, 200 k-points): 14 to 30 s each on 4 vCPUs (AMD EPYC), summing to 5.5 min.", "r²SCAN single point, 27 runs (14 atoms, 100 k-points): 8 to 24 s each on 16 vCPUs, summing to 6.3 min.", "r²SCAN DFPT permittivity and Born charges with their ground state (7 atoms, 100 k-points, 1,600-point k-mesh for the density and further k-points of its own for the field's response): 2.4 min on 4 vCPUs (AMD EPYC).", "phonopy, phonon spectrum and thermal properties from given force constants (7 atoms): 2 s on 4 vCPUs (AMD EPYC).", "phonopy, phonon density of states from given force constants (7 atoms): 2 s on 4 vCPUs (AMD EPYC).", "phonopy, phonon dispersion from given force constants (7 atoms): 2 s on 4 vCPUs (AMD EPYC).", "Together these used 2.2 vCPU-hours."]}}